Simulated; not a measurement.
{"series": "Ions by the loss of Cl from BCl3L (L neutral), in the gas", "what_changes": "the ligand L", "about": "These values are gathered from the members' own records, and the series may have further members that aren't given here. A pair of members is compared in the methods that have both. The methods disagree on it if two put it in opposite orders, each by more than any stated margin, and it's otherwise too close to tell if one is within that margin. Signs are counted likewise. A percentage is null where the mean size is within the margin. Agreement between methods doesn't show that they're right.", "quantities": [{"quantity": "the threshold at 0 K of dissociative attachment, with the electron on what is lost, in eV"}, {"quantity": "the threshold at 0 K of dissociative ionisation, in eV", "methods_and_checks": ["A threshold is the least energy that an electron has to bring for the parts at rest, with no barrier or resonance calculated, and a negative one means that the step gives out energy. Single points in PySCF, in a triple-zeta basis with diffuse functions (quadruple zeta for CCSD(T)), on ωB97X-D3(BJ) structures, with a shared spin–orbit shift and, unless the value is vertical, zero-point energy. A member may never have been made. Each ion has the lowest form that any start reached. Other isomers weren't searched for, and may lie lower. The check that follows covers only the members that are marked as within it. On 16 measured thresholds of dissociative ionisation (of halomethanes, three hydrides and three carbonyls), ωB97M-V is off by a mean of 0.25 eV (2.1%), which passes the limit of 3% that was set beforehand, as do its trends."], "members": [{"member": "e⁻ + BCl3(PH3) → BCl2(PH3)⁺ + Cl + 2 e⁻ (L = PH3, phosphine)", "ωB97M-V": 10.58, "PBE0-D3(BJ)": 10.59, "r²SCAN-D4": 10.57, "B2GP-PLYP-D3(BJ)": 10.48, "CCSD(T)": 10.56}, {"member": "e⁻ + BCl3(PMe3) → BCl2(PMe3)⁺ + Cl + 2 e⁻ (L = PMe3, trimethylphosphine)", "ωB97M-V": 10.03, "PBE0-D3(BJ)": 10.0, "r²SCAN-D4": 9.97, "B2GP-PLYP-D3(BJ)": 9.93, "CCSD(T)": 10.02}, {"member": "e⁻ + BCl3(AsH3) → BCl2(AsH3)⁺ + Cl + 2 e⁻ (L = AsH3, arsine)", "ωB97M-V": 10.58, "PBE0-D3(BJ)": 10.59, "r²SCAN-D4": 10.58, "B2GP-PLYP-D3(BJ)": 10.49, "CCSD(T)": 10.55}, {"member": "e⁻ + BCl3(NH3) → BCl2(NH3)⁺ + Cl + 2 e⁻ (L = NH3, ammine)", "ωB97M-V": 10.53, "PBE0-D3(BJ)": 10.53, "r²SCAN-D4": 10.52, "B2GP-PLYP-D3(BJ)": 10.44, "CCSD(T)": 10.55}, {"member": "e⁻ + BCl3(NHMe2) → BCl2(NHMe2)⁺ + Cl + 2 e⁻ (L = NHMe2, dimethylamine)", "ωB97M-V": 10.18, "PBE0-D3(BJ)": 10.17, "r²SCAN-D4": 10.16, "B2GP-PLYP-D3(BJ)": 10.08, "CCSD(T)": 10.2}, {"member": "e⁻ + BCl3(NMe3) → BCl2(NMe3)⁺ + Cl + 2 e⁻ (L = NMe3, trimethylamine)", "ωB97M-V": 10.1, "PBE0-D3(BJ)": 10.08, "r²SCAN-D4": 10.07, "B2GP-PLYP-D3(BJ)": 9.99, "CCSD(T)": 10.11}, {"member": "e⁻ + BCl3(py) → BCl2(py)⁺ + Cl + 2 e⁻ (L = py, pyridine)", "ωB97M-V": 9.73, "PBE0-D3(BJ)": 9.72, "r²SCAN-D4": 9.73, "B2GP-PLYP-D3(BJ)": 9.65, "CCSD(T)": 9.76}, {"member": "e⁻ + BCl3(NCMe) → BCl2(NCMe)⁺ + Cl + 2 e⁻ (L = NCMe, acetonitrile)", "ωB97M-V": 9.99, "PBE0-D3(BJ)": 9.98, "r²SCAN-D4": 9.96, "B2GP-PLYP-D3(BJ)": 9.94, "CCSD(T)": 10.05}, {"member": "e⁻ + BCl3(OH2) → BCl2(OH2)⁺ + Cl + 2 e⁻ (L = OH2, aqua)", "ωB97M-V": 10.62, "PBE0-D3(BJ)": 10.62, "r²SCAN-D4": 10.62, "B2GP-PLYP-D3(BJ)": 10.52, "CCSD(T)": 10.63}, {"member": "e⁻ + BCl3(OMe2) → BCl2(OMe2)⁺ + Cl + 2 e⁻ (L = OMe2, dimethyl ether)", "ωB97M-V": 10.12, "PBE0-D3(BJ)": 10.13, "r²SCAN-D4": 10.12, "B2GP-PLYP-D3(BJ)": 10.01, "CCSD(T)": 10.14}, {"member": "e⁻ + BCl3(thf) → BCl2(thf)⁺ + Cl + 2 e⁻ (L = thf, tetrahydrofuran)", "ωB97M-V": 9.84, "PBE0-D3(BJ)": 9.82, "r²SCAN-D4": 9.8, "B2GP-PLYP-D3(BJ)": 9.73, "CCSD(T)": 9.84}, {"member": "e⁻ + BCl3(SMe2) → BCl2(SMe2)⁺ + Cl + 2 e⁻ (L = SMe2, dimethyl sulfide)", "ωB97M-V": 10.29, "PBE0-D3(BJ)": 10.28, "r²SCAN-D4": 10.26, "B2GP-PLYP-D3(BJ)": 10.2, "CCSD(T)": 10.31}], "agreement": {"margin": 0.05, "all methods": {"on_each_member's_sign": {"agree": 12, "disagree": 0}, "on_each_pair's_order": {"agree": 57, "disagree": 0, "too_close_to_tell": 9}}, "PBE0-D3(BJ) against ωB97M-V": {"on_each_member's_sign": {"agree": 12, "disagree": 0}, "on_each_pair's_order": {"agree": 58, "disagree": 0, "too_close_to_tell": 8}, "mean_difference": -0.00667, "mean_absolute_difference_as_percent_of_the_mean_size": 0.1, "mean_absolute_difference_in_changes_between_members_as_percent_of_their_mean_size": 4.2}, "r²SCAN-D4 against ωB97M-V": {"on_each_member's_sign": {"agree": 12, "disagree": 0}, "on_each_pair's_order": {"agree": 58, "disagree": 0, "too_close_to_tell": 8}, "mean_difference": -0.0192, "mean_absolute_difference_as_percent_of_the_mean_size": 0.2, "mean_absolute_difference_in_changes_between_members_as_percent_of_their_mean_size": 6.1}, "B2GP-PLYP-D3(BJ) against ωB97M-V": {"on_each_member's_sign": {"agree": 12, "disagree": 0}, "on_each_pair's_order": {"agree": 58, "disagree": 0, "too_close_to_tell": 8}, "mean_difference": -0.0942, "mean_absolute_difference_as_percent_of_the_mean_size": 0.9, "mean_absolute_difference_in_changes_between_members_as_percent_of_their_mean_size": 4.9}, "CCSD(T) against ωB97M-V": {"on_each_member's_sign": {"agree": 12, "disagree": 0}, "on_each_pair's_order": {"agree": 59, "disagree": 0, "too_close_to_tell": 7}, "mean_difference": 0.0108, "mean_absolute_difference_as_percent_of_the_mean_size": 0.2, "mean_absolute_difference_in_changes_between_members_as_percent_of_their_mean_size": 7.5}}}, {"quantity": "the threshold at 0 K of dissociative attachment, with the electron on what remains, in eV"}]}